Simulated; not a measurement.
{"formula": "BaGaB4O8(OH)·H2O", "space_group": "C2/c", "property": "relaxed structure and formation energy", "method": {"name": "r²SCAN", "program": "dft", "known_error": "On oxides and halides in our tests, it missed measured formation enthalpies by 0.07 eV per atom and volumes by 1% on average. Its competing phases and elements may have used any of our builds. Put on one zero, their energies agreed within 0.13 meV per atom in nine of ten, but about one magnetic run in fifty ended in another state."}, "notes": ["A learned potential took the relaxation's first steps, and DFT finished it. No distortion of lower symmetry was looked for, except any that an order of spins or orbitals brings, so the crystal may be unstable against one.", "The hull is built from a list of measured and predicted phases of these elements, in the same method. Most of those were relaxed by a learned potential and then loosely by DFT, which in a few left the potential's cell as it was.", "A label such as H1 counts that element's sites, in the structure's order.", "The gap in r²SCAN is typically 20 to 30% too narrow, by our tests."], "values": {"formation_energy_eV_per_atom": -2.309, "energy_above_hull_meV_per_atom": 1, "cohesive_energy_eV_per_atom": 5.73, "band_gap_eV": 5.87, "gap_is_direct": true, "least_direct_gap_eV": 5.87, "density_g_per_cm3": 3.34, "volume_Å3_per_atom": 10.83, "magnetic_order": "none", "dimensions_of_bonding": 3, "is_polar": false, "nearest_neighbours_Å": {"H–O": 0.97, "B–O": 1.35, "Ga–O": 1.86, "Ba–O": 2.65}, "neighbours": {"Ba": "10 O at 2.65 to 3.09 Å [1 more O at 3.61 Å]", "Ga": "5 O at 1.86 to 2.05 Å [GaO₅ trigonal bipyramid]", "H1": "1 O at 0.99 Å, facing 1 O at 1.73 Å (O–H···O 175°)", "H2 and H3": "1 O at 0.97 to 0.98 Å, facing 1 O at 1.76 to 1.97 Å (O–H···O 157 to 165°)", "B1, B2 and B4": "3 O at 1.35 to 1.40 Å", "B3": "4 O (1 at 1.46, 1 at 1.47 and 2 at 1.48 Å)", "O1": "1 B at 1.35 Å, 1 Ga at 1.86 Å (B–O–Ga 126°) and 1 Ba at 2.75 Å", "O2, O3, O5 and O10": "2 B at 1.35 to 1.48 Å (119 to 124° apart) and 1 Ba at 2.84 to 3.09 Å", "O4": "1 B at 1.35 Å and 1 Ga at 1.96 Å (B–O–Ga 125°)", "O6": "1 H at 0.99 Å, 1 B at 1.38 Å and 1 Ba at 2.79 Å", "O7": "2 H at 0.97 and 0.98 Å (107° apart) and 1 Ba at 2.65 Å", "O8": "1 B at 1.36 Å, 1 Ga at 1.88 Å (B–O–Ga 126°) and 2 Ba at 2.90 and 2.95 Å", "O9": "1 B at 1.47 Å, 2 Ga at 1.89 and 2.05 Å and 1 Ba at 2.92 Å"}, "shortest_distances_of_other_pairs_Å": {"Ga–Ga": 3.06, "Ba–B": 3.15, "Ba–Ga": 3.93}, "lowest_mixture_of_other_formulas": [{"formula": "Ba2B6O9(OH)4", "space_group": "P2_1", "share_of_atoms": 0.439, "formation_energy_eV_per_atom": -2.437, "structure_is_from": "the Materials Project"}, {"formula": "BaB8O11(OH)4", "space_group": "P2_1", "share_of_atoms": 0.246, "formation_energy_eV_per_atom": -2.374, "structure_is_by_analogy": true}, {"formula": "GaO(OH)", "space_group": "Pnma", "share_of_atoms": 0.21, "formation_energy_eV_per_atom": -1.723, "structure_is_from": "the Materials Project"}, {"formula": "BaB4O7", "space_group": "Pnma", "share_of_atoms": 0.105, "formation_energy_eV_per_atom": -2.807, "structure_is_from": "the Materials Project"}], "energy_above_that_mixture_meV_per_atom": 1}, "measured": ["Measured on BaGaB4H3O10 (P-1): volume 10.69 Å³/atom (293 K, diffraction).", "Measured on BaGaB4H3O10 (P-1): volume 10.79 Å³/atom (296 K, diffraction)."], "structure": {"cell": {"a": 12.432, "b": 7.144, "c": 19.398, "beta": 107.2}, "sites": [["Ba", "8f", 0.2059, 0.1757, 0.1023], ["Ga", "8f", 0.1457, 0.1819, 0.4413], ["H", "8f", 0.0426, 0.2039, 0.202], ["H", "8f", 0.0993, 0.0817, 0.7942], ["H", "8f", 0.1528, 0.1923, 0.7424], ["B", "8f", 0.0105, 0.4881, 0.0781], ["B", "8f", 0.0526, 0.1916, 0.928], ["B", "8f", 0.153, 0.2556, 0.6033], ["B", "8f", 0.1657, 0.2292, 0.2949], ["O", "8f", 0.0122, 0.3056, 0.4378], ["O", "8f", 0.0549, 0.1293, 0.5903], ["O", "8f", 0.0764, 0.3833, 0.928], ["O", "8f", 0.101, 0.1706, 0.3358], ["O", "8f", 0.1198, 0.4531, 0.5972], ["O", "8f", 0.1243, 0.2292, 0.2203], ["O", "8f", 0.129, 0.2026, 0.7862], ["O", "8f", 0.1446, 0.0799, 0.9505], ["O", "8f", 0.2131, 0.2074, 0.551], ["O", "8f", 0.2247, 0.2109, 0.6769]], "relaxed_in": "r²SCAN", "before_relaxation": {"source": "a calculated one from the Materials Project", "space_group": "C2/c", "cell": {"a": 12.416, "b": 7.132, "c": 19.295, "beta": 107.24}, "sites": [["Ba", "8f", 0.2082, 0.1736, 0.1033], ["Ga", "8f", 0.1451, 0.1799, 0.4419], ["H", "8f", 0.0394, 0.2, 0.2002], ["H", "8f", 0.0962, 0.0826, 0.7923], ["H", "8f", 0.1536, 0.1919, 0.7407], ["B", "8f", 0.0116, 0.4853, 0.0781], ["B", "8f", 0.0518, 0.194, 0.9277], ["B", "8f", 0.154, 0.2579, 0.604], ["B", "8f", 0.1639, 0.2261, 0.2939], ["O", "8f", 0.0112, 0.303, 0.4384], ["O", "8f", 0.0559, 0.1318, 0.5913], ["O", "8f", 0.0752, 0.386, 0.9276], ["O", "8f", 0.0996, 0.1686, 0.3356], ["O", "8f", 0.1208, 0.4553, 0.5973], ["O", "8f", 0.1218, 0.2251, 0.2193], ["O", "8f", 0.128, 0.2021, 0.7843], ["O", "8f", 0.1438, 0.0824, 0.9508], ["O", "8f", 0.2138, 0.2082, 0.5514], ["O", "8f", 0.2263, 0.2144, 0.6778]]}}, "notes_on_the_results": {"notes": ["Through its 10 O, Ba shares a face with 1 B, edges with 1 Ba, 1 Ga and 2 B, and corners with 3 Ga and 6 B. Through its 5 O, Ga shares edges with 1 Ba and 1 Ga, and corners with 3 Ba and 5 B. Through its 3 to 4 O, each B shares a face with 0 to 1 Ba, an edge with 0 to 1 Ba, and corners with 1 to 2 Ba, 1 to 2 Ga and 1 to 3 B (B–O–B 119 to 124°).", "The formation energy is relative to bcc Ba, α-Ga, H₂ molecules, α-rhombohedral B and O₂ molecules.", "Another structure of this formula, a measured one (COD 7218107) in space group P-1, lies 1 meV per atom above the crystal, which counts as a tie, and has nearly the same volume.", "The relaxed crystal is itself among the listed phases, one from the Materials Project, and the Materials Project or the COD lists a sample in its space group.", "No moments survive from a start with parallel spins.", "The band gap is direct, at Γ. The valence bands are as high at the zone-boundary point k = (0.5, 0.5, 0), to within 0.01 eV. Here k is in the reciprocal axes of the conventional cell."]}, "run_times": {"relaxation_and_ground_state": ["The learned potential PET-MAD, first guess at the structure, which DFT may not use (76 atoms): 48 s on 4 vCPUs (AMD EPYC).", "r²SCAN single point, 2 runs (76 atoms): 15 s (15 k-points, spin-polarised) and 22 s (54 k-points) on 16 vCPUs (AMD EPYC).", "r²SCAN relaxation (76 atoms, 15 k-points, 7 steps): 28 s on 16 vCPUs (AMD EPYC).", "r²SCAN single point with band energies, 2 runs (76 atoms, 15 k-points): 22 s (bands at 33 k-points) and 24 s (bands at 48 k-points) on 16 vCPUs (AMD EPYC).", "Together these used 33 vCPU-minutes."]}}